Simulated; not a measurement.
{"formula": "Cs2AuBr4", "space_group": "P4/mmm", "property": "refractive index and optical absorption", "method": {"name": "r²SCAN+rVV10 by independent particles, moved to HSE06's gap, without excitons, local fields, phonons or spin–orbit coupling", "program": "dft", "known_error": "We have no test on magnets, and in our tests on 54 other crystals with direct gaps over 1.2 eV, it missed the refractive index measured below the gap by 3% on average."}, "notes": ["The onsets share the error of HSE06's gap. We have no test on such magnets, and in our tests on 44 magnetic insulators of 3d metals HSE06 missed the measured gap by 0.7 eV on average.", "The remaining notes are on the crystal's structure and ground state.", "Without a U, the gap in r²SCAN+rVV10 of a compound with moments on an open d shell can be several times too narrow.", "r²SCAN+rVV10 can choose the wrong magnetic order, or give one to a crystal that really has none."], "caution": "Some of these results are doubtful; see the notes after them.", "values": {"refractive_index_at_long_wavelengths": 2.02, "electronic_permittivity": 4.08, "refractive_index_at_589_nm": 1.61, "refractive_index_at_589_nm_by_polarisation": {"across c": 1.58, "along c": 1.67}, "birefringence_at_long_wavelengths": 0.529, "birefringence_at_589_nm": 0.088, "abbe_number": null, "onset_of_direct_absorption_at_1_per_μm_eV": 1.45, "onset_above_band_gap_eV": 0.05, "onset_of_direct_absorption_at_10_per_μm_eV": 1.45, "direct_absorption_at_589_nm_per_μm": 0, "efficiency_of_an_ideal_solar_cell_0.5_μm_thick_by_direct_absorption_percent": 11.9}, "structure": {"cell": {"a": 7.795, "c": 4.754}, "sites": [["Cs", "2e", 0, 0.5, 0.5], ["Au", "1a", 0, 0, 0], ["Br", "4j", 0.234, 0.234, 0]], "relaxed_in": "r²SCAN+rVV10", "starting_structure": "a calculated one from the Alexandria database"}, "ground_state": {"method": "r²SCAN+rVV10", "program": "dft", "energy_above_hull_meV_per_atom": 76, "magnetic_order": "antiferromagnetic"}, "notes_on_the_results": {"notes": ["Every transition is moved up by 0.78 eV, which makes the least direct gap 1.45 eV, as in HSE06. The band gap in HSE06 is 1.40 eV, and without phonons nothing is absorbed between the two.", "The transition across r²SCAN+rVV10's least direct gap is forbidden or nearly so: its Kane energy 2|p|²/m is under 0.01 eV. The first transition at that point whose mean Kane energy is 1 eV or more lies 2.99 eV higher. But absorption is strong just above that gap, so the transition across the least direct gap doesn't describe the edge.", "Some polarisation reaches 1 per μm at 1.45 eV, but from 1.77 to 2.90 eV none does, and only at 5.34 eV do they all. By axis, it is first reached at 1.45 eV across c and 5.34 eV along c. In between, the strongest absorption falls back to 0.00 per μm, at 1.92 eV.", "Up to 8 eV, the mean ε₂, smoothed by 0.1 eV, has peaks of 2.1 at 3.3 eV, 4.0 at 4.5 eV and 3.6 at 7.3 eV.", "The mean index rises by 0.4205 from 656 to 486 nm, for an Abbe number of 1.5, which doesn't count, since the crystal absorbs at or near those wavelengths.", "Sunlight (AM1.5G) offers 32.8 mA/cm² above the band gap of 1.40 eV, of which a film 500 nm thick on a mirror, with no reflection at its front, absorbs 11.9. With only the radiative loss of a perfect absorber with that gap, a film's efficiency would be 11.9%. That is as uncertain as the absorption near the edge.", "The shift exceeds the gap that it corrects, so the strength of the absorption near the edge is uncertain. Where that absorption is strong, the index is uncertain too, even at long wavelengths. In a magnet one shift for all transitions is crude, and those within an ion's own shell, which colour many such crystals, are missing. If p, d or f levels of Au form a band edge, spin–orbit coupling mixes them, which can brighten a weak or forbidden transition, though not one that parity forbids, and can shrink the spread between polarisations.", "A weaker band lies below the main absorption, and the onset at 1 per μm may be either's.", "The remaining notes are on the crystal's structure and ground state.", "Learned potentials relaxed some other structures of this formula and put them higher, and DFT didn't calculate them, so one may still be lower."]}, "run_times": {"this_property": ["HSE06 single point with band energies (14 atoms, 3×3×3 k-mesh, bands at 5 k-points, spin-polarised): 83 s on 16 vCPUs (Intel Xeon).", "r²SCAN+rVV10 single point with independent-particle optics (14 atoms, 4×4×4 k-mesh, 161 bands, k·p interpolation between the k-points, spin-polarised): 73 s on 16 vCPUs (Intel Xeon).", "r²SCAN+rVV10 single point with independent-particle optics (14 atoms, 4×4×4 k-mesh, 1 k-point for the optics, 26 empty bands, spin-polarised): 33 s on 16 vCPUs (Intel Xeon).", "Together these used 50 vCPU-minutes."]}}